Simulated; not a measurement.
{"material": "amorphous SiO₂/largely crystalline HfO₂ with an oxide layer of 50% Ce and 50% Nb", "family": "dipole layers between amorphous silica and largely crystalline hafnia", "design": {"dopant": "Nb", "codopant": "Ce", "share": 50}, "added_cations_1e14_per_cm2": {"Ce": 3.63, "Nb": 3.63}, "method": "Learned potentials made this structure. NEP89 quenched the two films, and PET-MAD relaxed them, and then, with every mass set to 25 u, melted the middle of the stack at 5000 K, held it at 3200 K for 4.5 ps, cooled it to 1400 K in 9 ps and then to 100 K, and relaxed it. r²SCAN at 500 eV (PAW, Γ point, dipole correction) then relaxed it for up to 12 steps, towards 0.12 eV/Å. Atoms tagged 0 stayed where the potentials put them, and those tagged 2 moved as one body. The undoped stacks' and crystalline oxides' values were calculated beforehand in the DFT code, with the same PAW files. A threshold shift is the vacuum step of a blank, which is the same stack with a layer of HfO₂, less this stack's.", "check_against_measurements": "This method missed its check: for six elements, differences between mean shifts were 0.32 V off, where 0.25 was allowed and predicting no change gives 0.44. That supports a large change's direction, and not its size. The other quantities are unchecked. No measured shift was compared for Ce. No measured shift was compared for Nb.", "limits": "There is no silicon channel, gate metal or fixed charge, and the layer was put at the interface by hand. The potentials have no explicit long-range electrostatics. PET-MAD's energies favour large dipoles more than r²SCAN's do, so it probably exaggerates differences between layers. The slab's free faces can set its gap. The melt's height is fixed by an assumed volume for each oxide, which the added thickness mostly repeats.", "note": "This is one small glass. Its step scatters from glass to glass by 0.6 to 1.2 V, depending on the layer, so only the mean of many is a prediction. A state's shares are as the DFT code divides it among the atoms, and another division would give other shares.", "zero_of_the_shifts": "The blank only adds HfO₂ to HfO₂, which should shift nothing, yet its vacuum step lies 0.26 ± 0.05 V from that of the stack with no layer, for an unknown cause. So the zero of these shifts is unsure by about that much, and those from the blank were mostly more negative than the measured ones.", "threshold_shift_of_all_cells_V": {"mean": -0.477, "standard_error": 0.052, "cells": 123, "mean_from_the_stack_with_no_layer": -0.204}, "r2SCAN": {"vacuum_step_hafnia_less_silica_eV": -1.115, "slab_gap_eV": 1.309, "highest_filled_state_shares": {"O": 0.92, "Si": 0.0, "Hf": 0.04, "Ce": 0.04, "Nb": 0.0}, "lowest_empty_state_shares": {"O": 0.04, "Si": 0.0, "Hf": 0.0, "Ce": 0.96, "Nb": 0.0}, "threshold_shift_V": -0.545, "largest_force_left_eV_per_angstrom": 1.485, "dopants": {"Ce": {"effective_coordination_number": 4.92, "oxygen_bond_angstrom": 2.234, "share_of_its_oxygens_on_Si": 0.38, "share_of_its_oxygens_on_Hf": 0.38}, "Nb": {"effective_coordination_number": 4.65, "oxygen_bond_angstrom": 1.917, "share_of_its_oxygens_on_Si": 0.24, "share_of_its_oxygens_on_Hf": 0.35}}, "Si_O_Si_bridges": 40, "oxygens_on_one_Si": 16, "O_O_bonds": 0}, "structure_from_the_learned_potentials": {"cell_angstrom": [10.5, 10.5, 30.0], "elements": "O O O O O O Si O O O O Si O Si O O O O O O Si Si O O O Si O O Si Si O O Si O O O Si Si O O O Si O Si O Si O O O O O Si Si Si O O Si Si O Si O Si O Si O O O Si O O O Si O Hf Hf O O Hf O Hf Hf O O Hf O O Hf O O O O O Hf Hf Hf O O O O O O Hf O Hf O O O Hf O Hf O Hf Hf Hf O O Hf O O O O O O Hf O O O O O O O O Hf O O O Hf Hf O O Hf Hf O O O O O O O O O O O Ce O Nb Ce O Ce O O O O O Ce O Nb O Nb Nb", "tags": "01110010100100101010101110010100001011001011010001100111001001001101110112221122112222222111111122212222122211122111112121111222112112212122211111111111111111111111111111", "positions_angstrom": [[5.513, 0.102, 5.712], [9.504, 0.628, 9.893], [1.268, 4.821, 10.929], [6.621, 6.764, 10.067], [1.048, 9.253, 6.476], [4.401, 6.578, 8.601], [4.315, 3.557, 9.81], [0.268, 1.223, 5.671], [3.469, 1.036, 12.996], [9.171, 1.807, 7.658], [7.974, 6.078, 5.543], [9.578, 2.31, 15.841], [6.774, 4.021, 6.522], [9.333, 6.546, 8.285], [6.716, 3.136, 11.244], [2.059, 8.61, 8.79], [9.278, 6.589, 9.896], [5.366, 3.629, 8.603], [7.849, 6.436, 12.216], [2.837, 3.448, 9.163], [5.301, 7.569, 9.525], [8.251, 4.642, 6.322], [0.513, 5.734, 16.145], [8.27, 8.802, 10.808], [2.857, 1.503, 18.176], [6.03, 10.327, 8.727], [4.247, 4.987, 6.559], [6.438, 0.505, 10.132], [10.263, 1.562, 8.81], [1.907, 8.973, 10.367], [8.074, 7.434, 7.73], [4.642, 2.486, 6.304], [9.298, 1.867, 6.037], [9.106, 3.44, 5.6], [6.368, 0.952, 12.651], [2.879, 0.58, 6.212], [6.125, 1.66, 11.237], [3.946, 8.062, 12.377], [4.71, 0.629, 8.186], [7.489, 8.835, 5.616], [0.152, 3.326, 15.143], [4.408, 0.924, 6.596], [0.354, 9.134, 10.748], [3.059, 1.218, 11.474], [7.22, 0.104, 7.673], [1.283, 4.338, 15.697], [5.75, 8.758, 8.489], [9.016, 5.047, 7.711], [2.831, 7.26, 6.655], [1.886, 2.285, 11.293], [2.733, 10.359, 10.675], [1.318, 0.357, 6.592], [1.547, 7.996, 7.382], [1.532, 3.446, 10.191], [2.387, 7.801, 11.391], [4.449, 4.7, 10.893], [7.268, 7.373, 6.297], [4.265, 6.544, 6.979], [2.987, 9.053, 13.379], [5.257, 3.793, 6.99], [1.049, 0.831, 8.129], [3.318, 10.427, 14.212], [5.643, 7.14, 6.336], [7.098, 10.354, 6.061], [4.446, 2.017, 10.775], [4.626, 8.221, 10.816], [0.276, 7.023, 7.665], [9.469, 9.913, 10.957], [8.889, 3.077, 17.124], [0.215, 2.974, 9.41], [8.124, 0.929, 5.399], [8.049, 7.182, 10.805], [0.441, 4.563, 18.968], [0.47, 1.822, 24.17], [0.471, 7.077, 24.168], [5.723, 2.975, 24.592], [9.303, 0.052, 12.426], [9.372, 3.34, 19.108], [9.224, 8.226, 24.593], [9.222, 9.662, 23.064], [0.417, 0.718, 20.408], [2.323, 9.073, 17.342], [2.216, 8.224, 24.594], [7.47, 7.078, 24.173], [7.47, 0.572, 22.584], [3.97, 0.572, 22.582], [2.221, 4.411, 23.071], [5.721, 8.226, 24.601], [9.221, 5.784, 24.542], [5.381, 8.514, 13.109], [7.839, 5.104, 15.645], [4.24, 7.332, 19.274], [5.729, 8.741, 18.856], [9.089, 8.6, 19.04], [7.417, 0.6, 20.496], [5.997, 1.893, 20.091], [7.474, 3.299, 22.777], [3.971, 5.824, 22.586], [0.474, 5.815, 22.589], [7.591, 4.491, 18.82], [0.472, 3.289, 22.779], [3.97, 7.075, 24.173], [5.718, 0.534, 24.538], [2.22, 9.66, 23.063], [8.924, 7.639, 17.278], [0.471, 8.539, 22.77], [2.224, 5.782, 24.543], [5.722, 4.415, 23.067], [7.106, 7.434, 19.495], [2.475, 8.572, 19.424], [2.072, 2.005, 20.622], [5.72, 9.663, 23.069], [9.224, 4.413, 23.07], [7.584, 5.785, 20.454], [5.767, 5.055, 20.966], [2.344, 4.739, 14.489], [1.497, 0.467, 17.142], [7.532, 9.934, 18.809], [2.219, 2.971, 24.6], [9.069, 1.867, 20.435], [3.971, 3.298, 22.782], [9.246, 4.593, 20.911], [6.375, 2.525, 16.536], [3.896, 5.686, 20.435], [2.146, 4.61, 20.942], [9.22, 0.532, 24.537], [3.972, 8.546, 22.784], [0.47, 0.565, 22.585], [5.74, 8.482, 16.884], [9.232, 9.843, 20.907], [7.47, 5.825, 22.589], [7.629, 9.193, 14.729], [7.915, 0.43, 13.716], [9.221, 2.974, 24.596], [5.719, 5.784, 24.541], [5.837, 9.804, 20.919], [7.471, 1.828, 24.166], [0.6, 5.978, 20.439], [7.47, 8.546, 22.782], [2.219, 0.53, 24.535], [3.97, 1.824, 24.167], [2.14, 3.32, 18.893], [2.114, 9.916, 20.9], [2.23, 7.126, 20.82], [2.117, 3.769, 16.913], [3.839, 6.488, 12.957], [10.321, 6.493, 13.533], [10.252, 0.934, 16.295], [0.399, 9.791, 18.862], [8.476, 1.969, 14.7], [3.102, 6.895, 15.788], [5.092, 4.945, 16.64], [3.886, 4.196, 19.154], [6.077, 5.094, 12.263], [0.382, 1.956, 18.69], [6.878, 4.108, 16.954], [4.038, 1.109, 20.293], [4.754, 10.215, 14.982], [9.058, 6.893, 15.346], [9.415, 7.094, 20.328], [0.374, 8.312, 15.566], [5.766, 6.703, 14.794], [2.26, 0.418, 15.287], [1.159, 7.12, 18.55], [1.535, 6.017, 12.66], [4.066, 9.86, 19.037], [1.529, 7.445, 16.643], [5.1, 4.221, 13.893], [5.834, 8.649, 14.996], [4.312, 5.495, 15.063]]}, "structure_after_r2SCAN": {"cell_angstrom": [10.5, 10.5, 30.0], "elements": "O O O O O O Si O O O O Si O Si O O O O O O Si Si O O O Si O O Si Si O O Si O O O Si Si O O O Si O Si O Si O O O O O Si Si Si O O Si Si O Si O Si O Si O O O Si O O O Si O Hf Hf O O Hf O Hf Hf O O Hf O O Hf O O O O O Hf Hf Hf O O O O O O Hf O Hf O O O Hf O Hf O Hf Hf Hf O O Hf O O O O O O Hf O O O O O O O O Hf O O O Hf Hf O O Hf Hf O O O O O O O O O O O Ce O Nb Ce O Ce O O O O O Ce O Nb O Nb Nb", "tags": "01110010100100101010101110010100001011001011010001100111001001001101110112221122112222222111111122212222122211122111112121111222112112212122211111111111111111111111111111", "positions_angstrom": [[5.513, 0.102, 5.712], [9.515, 0.656, 9.926], [1.335, 4.871, 10.861], [6.599, 6.739, 10.115], [1.048, 9.253, 6.476], [4.401, 6.578, 8.601], [4.317, 3.577, 9.803], [0.268, 1.223, 5.671], [3.696, 1.025, 12.898], [9.171, 1.807, 7.658], [7.974, 6.078, 5.543], [9.992, 1.759, 15.648], [6.774, 4.021, 6.522], [9.333, 6.546, 8.285], [6.707, 3.258, 11.132], [2.059, 8.61, 8.79], [9.279, 6.527, 9.888], [5.366, 3.629, 8.603], [7.978, 6.41, 12.207], [2.837, 3.448, 9.163], [5.319, 7.56, 9.498], [8.251, 4.642, 6.322], [0.717, 5.165, 16.068], [8.25, 8.762, 10.62], [3.421, 1.056, 18.014], [6.03, 10.327, 8.727], [4.247, 4.987, 6.559], [6.464, 0.543, 10.108], [10.263, 1.562, 8.81], [1.908, 8.979, 10.379], [8.074, 7.434, 7.73], [4.642, 2.486, 6.304], [9.298, 1.867, 6.037], [9.106, 3.44, 5.6], [6.495, 1.086, 12.58], [2.879, 0.58, 6.212], [6.195, 1.75, 11.169], [4.036, 7.937, 12.272], [4.71, 0.629, 8.186], [7.489, 8.835, 5.616], [0.591, 2.765, 15.001], [4.408, 0.924, 6.596], [0.34, 9.118, 10.736], [3.128, 1.235, 11.43], [7.22, 0.104, 7.673], [1.613, 3.89, 15.533], [5.75, 8.758, 8.489], [9.016, 5.047, 7.711], [2.831, 7.26, 6.655], [1.947, 2.309, 11.324], [2.734, 10.379, 10.664], [1.318, 0.357, 6.592], [1.547, 7.996, 7.382], [1.55, 3.443, 10.199], [2.384, 7.838, 11.45], [4.443, 4.745, 10.858], [7.268, 7.373, 6.297], [4.265, 6.544, 6.979], [3.4, 9.017, 13.36], [5.257, 3.793, 6.99], [1.049, 0.831, 8.129], [3.882, 10.396, 14.068], [5.643, 7.14, 6.336], [7.098, 10.354, 6.061], [4.485, 2.055, 10.719], [4.577, 8.261, 10.719], [0.276, 7.023, 7.665], [9.425, 9.871, 10.904], [9.297, 2.511, 16.94], [0.231, 2.967, 9.424], [8.124, 0.929, 5.399], [8.066, 7.156, 10.783], [0.967, 4.085, 18.723], [1.031, 1.285, 23.899], [1.032, 6.54, 23.897], [6.284, 2.438, 24.32], [9.132, -0.162, 12.409], [9.909, 2.847, 18.876], [9.785, 7.689, 24.322], [9.782, 9.125, 22.793], [0.984, 0.246, 20.192], [2.55, 8.586, 16.953], [2.776, 7.687, 24.323], [8.031, 6.541, 23.902], [8.031, 0.036, 22.312], [4.53, 0.035, 22.31], [2.781, 3.874, 22.8], [6.282, 7.689, 24.33], [9.782, 5.247, 24.271], [5.621, 8.03, 12.88], [8.107, 4.661, 15.553], [4.825, 6.829, 19.038], [6.287, 8.239, 18.63], [9.709, 8.102, 18.792], [7.988, 0.066, 20.225], [6.558, 1.336, 19.822], [8.035, 2.762, 22.506], [4.531, 5.287, 22.315], [1.034, 5.278, 22.318], [8.1, 3.932, 18.624], [1.033, 2.752, 22.508], [4.531, 6.538, 23.902], [6.278, -0.002, 24.267], [2.78, 9.123, 22.792], [10.04, 7.442, 16.863], [1.031, 8.002, 22.499], [2.784, 5.245, 24.272], [6.283, 3.878, 22.796], [7.739, 6.853, 18.967], [3.018, 8.047, 19.118], [2.609, 1.522, 20.399], [6.281, 9.126, 22.798], [9.785, 3.876, 22.799], [8.138, 5.299, 20.17], [6.326, 4.586, 20.703], [2.567, 4.427, 14.295], [1.954, 0.084, 16.987], [8.124, 9.401, 18.532], [2.779, 2.434, 24.328], [9.632, 1.342, 20.17], [4.532, 2.761, 22.511], [9.781, 4.089, 20.645], [6.75, 1.973, 16.242], [4.46, 5.187, 20.183], [2.689, 4.111, 20.656], [9.78, -0.005, 24.266], [4.532, 8.009, 22.513], [1.031, 0.028, 22.314], [6.057, 8.147, 16.623], [9.794, 9.307, 20.638], [8.03, 5.288, 22.318], [7.882, 8.73, 14.485], [7.791, 0.222, 13.749], [9.782, 2.437, 24.325], [6.28, 5.247, 24.27], [6.416, 9.222, 20.607], [8.032, 1.292, 23.895], [1.131, 5.498, 20.192], [8.03, 8.009, 22.511], [2.78, -0.007, 24.264], [4.53, 1.288, 23.896], [2.691, 2.881, 18.675], [2.687, 9.384, 20.607], [2.808, 6.622, 20.544], [2.669, 3.398, 16.646], [3.843, 6.383, 12.841], [10.265, 5.436, 13.394], [10.723, 0.388, 16.046], [0.956, 9.385, 18.659], [8.781, 1.547, 14.604], [3.267, 6.256, 15.985], [5.525, 4.4, 16.599], [4.462, 3.688, 18.915], [6.039, 5.167, 12.259], [0.951, 1.502, 18.404], [7.285, 3.514, 16.806], [4.566, 0.583, 20.002], [5.478, 10.096, 14.523], [9.311, 6.362, 14.929], [9.92, 6.596, 20.115], [0.915, 7.394, 14.687], [5.843, 6.264, 14.69], [2.996, 0.302, 15.31], [1.533, 6.699, 18.419], [1.688, 5.896, 12.687], [4.572, 9.33, 18.688], [1.57, 7.01, 16.408], [5.175, 3.954, 13.747], [6.133, 8.221, 14.756], [4.499, 4.972, 15.205]]}, "run_times": ["melt and quench of 2 cells with the learned potential PET-MAD, 64 runs (170 atoms): 2,594 to 6,460 s each on 4 vCPUs (AMD EPYC, Intel Xeon).", "r²SCAN relaxation, 128 runs (170 atoms): 470 to 13,228 s each on 16 vCPUs (AMD EPYC, Intel Xeon).", "HSE06 single point, 4 runs (170 atoms): 803 to 1,091 s each on 16 vCPUs (AMD EPYC)."]}